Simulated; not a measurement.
{"material": "amorphous Sn₉Te₇₄S₁₇", "family": "selector and phase-change alloys", "design": {"base": "Te", "second": "S", "second_percent": 17, "third": "Sn", "third_percent": 9, "fourth": null, "fourth_percent": 0}, "nominal_atomic_percent": {"S": 17.0, "Sn": 9.0, "Te": 74.0}, "method": "One cell of this glass, which learned potentials quenched from the melt and DFT then relaxed. One cell's values scatter about the glass's. The melts were cooled under a load, which was chosen to bring six trial glasses near their measured densities. So fast a quench leaves more disorder than a real glass has, and the composition may really crystallise or unmix. VASP then calculated the cells in r²SCAN+rVV10 at one k-point, without spin. A learned potential proposes how the ions follow a strain or a field, and directions in which it slides are pinned. That can leave one cell's modulus a fifth too high. The moduli are Voigt's averages, an upper bound. Neighbours are counted within 0.4 Å of the sum of their covalent radii but not across four-membered rings, and their means are over the atoms. The mean bond length averages each kind of bond's median. The formation energy is from the elements' crystals and molecules, with no correction. The electrons' responses are plain r²SCAN's. The spectrum is of independent electrons on a finer mesh, with the empty bands raised by HSE06's shift. Tauc's line is fitted where α is 100,000 to 400,000 per cm. The index is at 1550 nm, from that spectrum alone. The index leaves out the defects' absorption, below the Tauc gap or under 0.25 eV in r²SCAN. A nearly gapless cell's index can be a fifth from the others'.", "check_against_measurements": {"summary": "Against measurements on chalcogenide films and glasses, this method's mean error, and its root-mean-square error in a change, were: density 3% low and 4% (32 cases, and 1 with no value); Young's modulus 14% low and 20% (32 cases); index 7% high and 11% (18 cases); dielectric constant κ 4% high and 24% (8 cases, and 2 with no value); Tauc gap 22% low and 29% (27 cases). Over amorphous materials of all sorts, they were 1% high and 2% for 50 bond lengths, and 1% high and 13% for 53 coordination numbers. Between like materials the Tauc gap did no better than predicting no change. There were too few cases to judge dielectric constant κ. No formation energy or thermal conductivity was compared.", "properties": {"density": {"bar": "met", "least_change_taken_as_resolved": "10%"}, "Young's modulus": {"bar": "missed, with an error in a change of 20%, against a bar of 13% and 44% for predicting no change", "least_change_taken_as_resolved": "22%"}, "refractive index": {"bar": "missed, with an error in a change of 11%, against a bar of 3.5% and 22% for predicting no change", "least_change_taken_as_resolved": "13%"}, "mean bond length": {"bar": "missed, with an error in a change of 2.7% among films, against a bar of 2% and 22% for predicting no change", "least_change_taken_as_resolved": "4%"}, "mean coordination number": {"bar": "missed, with an error in a change of 13% (15% among films), against a bar of 10% and 69% for predicting no change", "least_change_taken_as_resolved": "17%"}}, "failed": {"Tauc gap, between like materials": "an error in a change of 29%, against a bar of 9% and 24% for predicting no change"}}, "atoms_in_the_cell": {"S": 17, "Sn": 9, "Te": 74}, "density_g_per_cm3": 5.4, "youngs_modulus_gpa": 21.218, "mean_coordination": 2.46, "mean_bond_length_angstrom": 2.753, "formation_energy_ev_per_atom": 0.026, "refractive_index": 4.601, "tauc_gap_ev": 0.621, "bulk_modulus_gpa": 15.49, "shear_modulus_gpa": 8.342, "hse06_gap_between_levels_at_gamma_ev": 0.427, "failures": ["It gave no response to a field. Its gap in r²SCAN is under 0.25 eV, which is too narrow for a finite field."], "structure_from_the_learned_potential": {"cubic_cell_side_angstrom": 14.807, "positions_angstrom": {"S": [[4.776, 13.228, 12.055], [5.274, 0.817, 9.48], [9.903, 9.181, 8.86], [4.916, 3.088, 6.689], [7.105, 12.603, 8.905], [7.073, 9.793, 13.663], [2.871, 4.444, 11.469], [12.218, 3.729, 6.629], [3.355, 0.398, 0.317], [8.893, 0.818, 9.985], [3.749, 11.394, 14.673], [7.614, 0.543, 6.655], [6.13, 9.884, 2.47], [8.15, 12.538, 12.27], [7.012, 13.284, 0.785], [0.893, 7.211, 13.276], [10.512, 12.572, 9.863]], "Sn": [[6.948, 14.273, 10.873], [2.472, 13.445, 13.485], [3.975, 10.932, 2.286], [0.428, 5.243, 11.547], [9.222, 13.562, 14.386], [6.082, 12.032, 13.776], [5.523, 13.987, 7.443], [9.202, 13.973, 8.154], [6.985, 2.394, 8.384]], "Te": [[9.679, 10.064, 2.304], [5.345, 2.875, 1.723], [5.676, 8.399, 0.206], [10.82, 4.452, 0.867], [11.52, 14.024, 12.44], [8.751, 1.575, 14.573], [13.811, 10.515, 12.366], [8.979, 6.76, 12.714], [0.709, 13.712, 2.274], [12.968, 10.796, 3.432], [9.932, 5.154, 9.576], [0.166, 1.729, 10.811], [8.523, 13.124, 3.742], [0.263, 11.257, 14.743], [4.465, 6.692, 8.314], [1.044, 3.57, 14.448], [9.146, 9.017, 5.317], [6.912, 6.979, 10.785], [14.74, 10.293, 7.146], [2.853, 10.19, 6.718], [6.736, 3.824, 11.48], [12.529, 3.097, 2.749], [1.137, 3.272, 7.62], [7.453, 4.799, 14.121], [5.972, 12.091, 5.234], [2.474, 6.199, 14.791], [3.26, 2.185, 13.421], [9.931, 11.914, 5.884], [12.397, 1.519, 9.972], [9.937, 3.483, 7.337], [6.487, 8.11, 4.95], [3.926, 1.085, 5.808], [11.273, 7.715, 2.683], [1.93, 9.132, 2.751], [13.149, 7.815, 10.567], [12.899, 12.799, 1.028], [13.451, 13.816, 8.187], [8.969, 5.188, 4.375], [13.098, 5.368, 4.235], [13.159, 8.035, 0.701], [5.062, 5.442, 2.724], [6.743, 5.885, 6.679], [1.492, 1.884, 3.189], [6.715, 1.558, 3.69], [14.649, 0.953, 13.543], [10.72, 11.022, 14.672], [11.531, 14.617, 6.407], [7.75, 6.295, 2.053], [1.519, 0.005, 7.106], [2.234, 4.557, 3.912], [4.723, 7.006, 12.593], [3.024, 12.772, 8.547], [11.149, 3.482, 11.666], [12.404, 5.771, 13.883], [11.59, 10.975, 8.483], [9.375, 2.516, 3.537], [4.939, 10.609, 10.236], [10.531, 8.943, 11.172], [4.181, 13.389, 3.556], [12.569, 5.937, 8.387], [1.338, 7.397, 9.451], [10.622, 14.479, 2.31], [6.484, 1.424, 12.978], [0.367, 6.024, 2.404], [3.495, 3.861, 9.171], [14.329, 1.813, 5.104], [13.131, 8.801, 5.475], [0.06, 12.402, 4.691], [2.977, 7.894, 4.997], [0.438, 6.023, 7.139], [11.876, 1.504, 13.911], [2.87, 9.298, 11.565], [5.599, 9.37, 7.79], [0.936, 11.494, 10.678]]}}, "structure_relaxed_by_dft": {"cubic_cell_side_angstrom": 15.037, "positions_angstrom": {"S": [[4.933, 13.285, 12.086], [5.449, 0.744, 9.607], [10.424, 9.29, 8.853], [4.967, 3.013, 7.035], [7.197, 12.721, 8.943], [7.14, 9.894, 13.833], [2.779, 4.418, 11.837], [12.321, 3.819, 6.649], [3.2, 0.309, 0.401], [8.991, 0.695, 10.055], [3.855, 11.622, 14.77], [7.717, 0.426, 6.699], [6.243, 10.015, 2.373], [8.313, 12.667, 12.407], [7.155, 13.375, 0.675], [0.97, 7.133, 13.593], [10.633, 12.687, 9.826]], "Sn": [[7.053, 14.352, 10.978], [2.525, 13.659, 13.623], [4.145, 11.217, 2.162], [0.299, 5.043, 12.01], [9.357, 13.745, 14.545], [6.213, 12.152, 13.865], [5.593, 14.142, 7.534], [9.327, 14.106, 8.181], [7.249, 2.259, 8.535]], "Te": [[10.142, 10.298, 2.338], [5.384, 3.038, 1.728], [5.76, 8.616, 0.272], [10.978, 4.441, 0.998], [11.549, 14.341, 12.648], [8.794, 1.512, 14.841], [14.063, 10.698, 12.529], [9.159, 6.747, 12.849], [0.72, 14.007, 2.365], [13.604, 10.786, 3.385], [9.95, 5.263, 9.596], [15.013, 1.791, 10.873], [8.757, 13.094, 3.654], [0.275, 11.577, 14.845], [4.098, 6.414, 8.691], [0.745, 3.314, 14.655], [10.092, 9.215, 5.397], [6.904, 7.0, 11.108], [0.148, 10.386, 7.753], [2.722, 10.891, 6.581], [6.756, 3.813, 11.707], [12.726, 3.151, 2.838], [1.097, 3.284, 7.798], [7.605, 4.877, 14.321], [5.814, 12.13, 5.391], [2.166, 6.104, 0.334], [3.184, 2.178, 13.853], [10.378, 12.172, 5.788], [12.435, 1.581, 10.015], [9.916, 3.649, 7.317], [7.464, 8.477, 5.161], [4.036, 1.127, 5.954], [11.679, 7.846, 2.528], [2.031, 9.447, 2.585], [13.307, 7.664, 10.993], [13.122, 13.052, 1.007], [13.586, 14.099, 8.156], [8.787, 5.229, 4.461], [12.788, 5.208, 4.702], [13.414, 8.004, 0.406], [5.216, 5.605, 2.735], [7.33, 7.287, 7.664], [1.682, 2.27, 3.416], [6.728, 1.567, 3.644], [14.592, 0.849, 13.573], [10.976, 11.234, 14.913], [11.574, 0.051, 6.557], [7.838, 6.441, 2.058], [1.53, 0.04, 7.141], [2.216, 4.918, 4.098], [4.734, 7.172, 12.806], [3.026, 13.109, 8.723], [11.097, 3.523, 11.643], [12.352, 5.75, 14.0], [11.956, 11.283, 8.461], [9.341, 2.656, 3.594], [5.11, 10.631, 10.284], [10.836, 9.065, 11.172], [4.444, 13.642, 3.509], [12.776, 6.016, 8.734], [1.7, 7.453, 9.634], [10.676, 14.602, 2.219], [6.587, 1.334, 13.095], [0.296, 6.28, 2.517], [3.455, 3.706, 9.639], [14.711, 1.904, 5.283], [13.873, 9.089, 5.644], [14.882, 12.856, 4.695], [3.058, 8.465, 4.937], [0.408, 6.023, 7.436], [11.765, 1.631, 14.087], [3.042, 9.404, 11.721], [5.201, 9.24, 7.897], [0.972, 11.653, 10.743]]}}, "run_times": ["melt and quench on a learned NEP in LAMMPS, and an anneal on PET-MAD-S 1.6, 6 runs (100 atoms): 691 to 1,062 s each on 4 vCPUs (AMD EPYC).", "r²SCAN+rVV10 relaxation in VASP, 6 runs (100 atoms): 948 to 4,052 s each on 16 vCPUs (AMD EPYC, Intel Xeon).", "r²SCAN response to a field in VASP, with no result, 2 runs: 124 to 9,655 s each on 16 vCPUs (AMD EPYC).", "r²SCAN+rVV10 elastic constants in VASP, 6 runs (100 atoms): 973 to 1,687 s each on 16 vCPUs (AMD EPYC, Intel Xeon).", "HSE06 levels in VASP, 4 runs (100 atoms): 202 to 610 s each on 16 vCPUs (AMD EPYC, Intel Xeon).", "r²SCAN optical spectrum in VASP, 4 runs (100 atoms): 484 to 1,445 s each on 16 vCPUs (AMD EPYC, Intel Xeon).", "r²SCAN response to a field in VASP, 2 runs (100 atoms): 6,699 to 16,407 s each on 16 vCPUs (AMD EPYC).", "r²SCAN+rVV10 force constants in VASP (100 atoms): 1,099 s on 16 vCPUs (Intel Xeon)."]}